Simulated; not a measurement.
{"formula": "CoP3", "space_group": "Im-3", "property": "relaxed structure and ground state", "method": {"name": "PBE+U (U = 3.32 eV on Co)", "program": "dft", "in_general": "The crystal is relaxed with density functional theory in a plane-wave PAW code, using PBE+U, with spin. That is PBE, a GGA functional, with Dudarev's U of 2.4 eV on V, 2.8 eV on Cr, 3.9 eV on Mn, 3.5 eV on Fe, 3.32 eV on Co, 6.2 eV on Ni, 4.38 eV on Mo and 6.2 eV on W. DFT starts from a learned potential's guess (PET-MAD or PET-OMat) where that lies near the starting structure, and from the starting structure too where the guess goes far. A few collinear magnetic orders are tried wherever a moment survives, and the relaxation keeps the starting symmetry unless such an order, or an order of the orbitals, lowers it. All this is at 0 K, for perfectly ordered crystals, without zero-point energy, spin–orbit coupling or long-range dispersion forces. Each U acts on the metal's d orbitals, made orthogonal to its neighbours' orbitals. The values are those that Wang et al. use (2021, Sci. Rep. 11, 15496), but we refitted V's, Cr's and Fe's to measured enthalpies, since theirs act on other orbitals and are too strong on these. With a U the d electrons can settle in several states, so the DFT code searches for the lowest within the cell. Where its orbitals have less symmetry than the crystal, the atoms are free to follow."}, "values": {"volume_Å3_per_atom": 14.43, "density_g_per_cm3": 4.37, "band_gap_eV": 0.0, "magnetic_order": "none"}, "structure": {"cell": {"a": 7.729}, "sites": [["Co", "8c", 0.25, 0.25, 0.25], ["P", "24g", 0, 0.1455, 0.3489]], "relaxed_in": "PBE+U (U = 3.32 eV on Co)", "starting_structure": "a measured one from the Crystallography Open Database", "before_relaxation": {"space_group": "Im-3", "cell": {"a": 7.711}, "sites": [["Co", "8c", 0.25, 0.25, 0.25], ["P", "24g", 0, 0.1451, 0.349]]}}, "measured": ["Measured at an unlisted temperature: a = 7.711 Å (Jeitschko et al., Zeitschrift für anorganische und allgemeine Chemie 626, 1112, 2000; COD 1526482). The relaxed volume is 0.7% larger. In the measured cell, the relaxed fractional coordinates put every atom within 0.01 Å of its measured place."], "notes_on_the_results": {"notes": ["Relaxed CoP₃: space group Im-3, 16 atoms in the primitive cell, 14.43 Å³ per atom, 4.37 g/cm³", "Neighbours: Co has 6 P at 2.23 Å [CoP₆ octahedron, angles 84 to 96°]. P has 2 Co at 2.23 Å and 2 P at 2.25 and 2.34 Å. The shortest Co–Co distance is 3.86 Å.", "Formation energy: not given, since in PBE+U it is measured from an energy of Co fitted to oxides and halides, which may not hold here. In our tests in r²SCAN+U such fitted energies put FeS₂, MoS₂, VN, WC and NiAl 0.3 to 0.6 eV per atom above their measured enthalpies.", "Energy above competing phases: not given, for the same reason.", "Magnetism: no moments. No lower state came from starting with parallel spins.", "Occupations of the d shells' natural orbitals, out of 1 for each spin, with U = 3.32 eV on Co: Co, 0.92 × 2, 0.91, 0.63 × 2 in both spins.", "Band gap (PBE+U): none, as the valence and conduction bands overlap, by at least 0.21 eV. The density of states at the Fermi level, averaged over about 0.1 eV, is 0.05 per eV per atom."], "on_the_method": {"caveats": ["Formation energy: not given, since in PBE+U it is measured from an energy of Co fitted to oxides and halides, which may not hold here. In our tests in r²SCAN+U such fitted energies put FeS₂, MoS₂, VN, WC and NiAl 0.3 to 0.6 eV per atom above their measured enthalpies."]}}, "run_times": {"this_calculation": ["PBE+U single point, 6 runs (16 atoms): from 3 s (6×6×6 k-mesh, light settings) to 11 s (6×6×6 k-mesh, spin-polarised, light settings) on 4 vCPUs (AMD EPYC), summing to 39 s.", "PBE+U relaxation (16 atoms, 6×6×6 k-mesh, 4 steps): 16 s on 4 vCPUs (AMD EPYC).", "PBE+U single point with band energies, 2 runs (16 atoms, 8×8×8 k-mesh): 9 s (bands at 14 k-points) and 11 s (bands at 57 k-points) on 4 vCPUs (AMD EPYC).", "PBE+U single point with band energies (16 atoms, 8×8×8 k-mesh, bands at 190 k-points): 12 s on 16 vCPUs (AMD EPYC).", "Together these used 8.2 vCPU-minutes."]}}